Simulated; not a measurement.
{"formula": "Au4In", "space_group": "Imma", "property": "Bader charges", "method": {"name": "r²SCAN, with Bader's analysis of the density", "program": "our DFT code", "known_error": "In our tests on over 100 crystals, our DFT code's and VASP's mean charges of an element differed by 0.01 e in the median, and by about 0.3 e at most, in perchlorates, where our DFT code's match a calculation with all the electrons."}, "notes": ["A Bader charge is not an oxidation state: in a salt it's usually smaller, and in an alloy it also counts how the atoms share the space.", "Our own script averages the atoms' charges, and gives any maximum of the density on a bond between two like atoms of a non-metal or metalloid to those atoms.", "Electrons between the atoms, as in an electride, count as an atom's unless the density has a maximum there.", "The values leave out spin–orbit coupling."], "caution": "The crystal's structure or ground state is in some doubt; see the notes after the results.", "values": {"mean_charges_e": {"Au": -0.24, "In": 0.95}, "mean_basin_volumes_Å3": {"Au": 19.3, "In": 15.6}}, "structure": {"cell": {"a": 4.205, "b": 5.861, "c": 15.078}, "sites": [["Au", "4a", 0, 0, 0], ["Au", "4e", 0, 0.25, 0.407], ["Au", "8h", 0, 0.0084, 0.1897], ["In", "4e", 0, 0.25, 0.6106]], "relaxed_in": "r²SCAN", "starting_structure": "a calculated one from the Alexandria database"}, "ground_state": {"method": "r²SCAN", "program": "our DFT code", "energy_above_hull_meV_per_atom": 18, "magnetic_order": "none"}, "notes_on_the_results": {"notes": ["The remaining notes are on the crystal's structure and ground state.", "Another structure of this formula, one from Alexandria in space group P-1, lies 15 meV per atom below the crystal."]}, "run_times": {"this_property": ["Our DFT code, r²SCAN single point with Bader charges (10 atoms, 480 k-points): 77 s on 4 vCPUs (Intel Xeon)."]}}